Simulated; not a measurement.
{"reaction": "SiH2(NEt2)2 → SiH2(NEt2) + NEt2", "what": "Loss of NEt2 from bis(diethylamino)silane (BDEAS) as a radical, in the gas", "ligands": {"NEt2": "diethylamido"}, "about": "Each species is calculated as one uncharged molecule in vacuum, in its lowest form found, whatever its form in a real solid, liquid or vapour. Molecules are chosen to fill series, and some have never been made.", "series": ["Loss of X from SiH2X2 as a radical, in the gas", "Loss of NEt2 from Si(NEt2)ₙH₄₋ₙ as a radical, in the gas"], "method": {"program": "The DFT code, in Gaussian basis sets, with all electrons and scalar relativity (X2C).", "structures": "Shapes, conformers and spins were searched with the learned potential OrbMol-v2. The lowest few of each spin were then relaxed in PBE0-D3(BJ), which also gave the harmonic vibrations. That used x2c-TZVPPall on C and H, and the energies' basis on other atoms.", "energies": "Single points on those structures, each with a search for lower electronic states, in x2c-TZVPPall (quadruple zeta from K on) with added diffuse functions, and with no counterpoise correction. Open shells are unrestricted, and so is a singlet where that lowers it. Each species has the spin that is lowest in ωB97M-V, which is the main method. ωB97M(2) is a double hybrid.", "CCSD(T)": "On restricted Hartree–Fock orbitals, in x2c-TZVPPall, plus MP2's change on going to x2c-QZVPPall with added diffuse functions. Hf to Hg instead have cc-pwCVTZ-PP and cc-pwCVQZ-PP, with core potentials. The valence is correlated, with any shells just under it, and the rest is frozen. It isn't extrapolated to a complete basis.", "thermal_terms": "An ideal gas at 1 bar, of rigid rotors with PBE0-D3(BJ)'s unscaled harmonic vibrations. The entropy of modes under about 100 cm⁻¹ is damped by Grimme's formula. Only one conformer counts, so entropies and free energies of floppy molecules are rough. All the methods share these terms, and the spin–orbit shift.", "charges_and_bond_orders": "Intrinsic charges and spin populations come from the DFT code's own form of intrinsic atomic orbitals, and bond orders are Wiberg–Mayer indices in similar orbitals.", "spin_orbit_coupling": "Only degenerate radicals' first-order lowering is counted, from their PBE0 orbitals, or for a free atom from the DFT code's built-in PBE atom."}, "check_against_measurements": "This reaction counts as unchecked, as the check had too few cases like it. On 36 measured main-group bond enthalpies (nearly all to H, halogens or alkyls, and none of them to Ga or In), ωB97M-V is off by a mean of 10 kJ/mol (3.1%), and passes the marks that were set beforehand.", "check_of_the_search": "Of 139 random reactions that were searched again, with 2.5 times the effort and other random starts, 0 of 263 species and 2 of 32 saddles came out over 4 kJ/mol lower. The largest fall in a barrier was 41 kJ/mol (13%). The reaction enthalpies moved by a mean of 0.1 kJ/mol (0.04%). That leaves out 1 whose repeat hadn't ended.", "products_less_reactants": {"enthalpy_at_298_K_kJ_per_mol": {"ωB97M-V": 388.8, "PBE0-D3(BJ)": 362.6, "r²SCAN-D4": 346.1, "ωB97M(2)": 391.4, "CCSD(T)": 388.7}, "agreement": "The 5 values agree on its sign. They span 45 kJ/mol, or 12% of ωB97M-V's.", "its_parts_kJ_per_mol": {"ωB97M-V electronic energy": 405.4, "spin–orbit shift": 0.0, "PBE0-D3(BJ) zero-point energy": -19.1, "heating to 298 K": 2.4}, "PBE0-D3(BJ)_entropy_at_298_K_J_per_mol_K": 205, "ωB97M-V_Gibbs_energy_at_1_bar_kJ_per_mol": {"298 K": 328, "500 K": 284, "700 K": 240}, "D3(BJ)_dispersion's_part_of_PBE0's_value_kJ_per_mol": 21.5}, "the_broken_bond_in_PBE0-D3(BJ)": {"ligand": "NEt2", "distances_Å": {"Si–N": 1.714}, "bond_order": 0.86, "relaxed_force_constant_N_per_m": 431, "ligand's_intrinsic_charge_e": -0.35, "ligand's_Bader_charge_e": -0.78, "electronic_energy_to_part_the_unrelaxed_fragments_kJ_per_mol": 401, "their_relaxation_afterwards_kJ_per_mol": {"the rest": -6, "the ligand": -17}}, "ceilings_on_the_rate": {"method": "A rough ceiling, as no path was searched: the equilibrium constant, times the rate at which the two products would rejoin if every collision of hard spheres 5 Å across did so, and at most kT/h. A barrier to rejoining, a change of spin or the need to line up makes the real rate lower, perhaps by powers of ten. It's the forward rate alone, in the high-pressure limit, so a small molecule at a reactor's pressure can be far slower, and a surface far faster. The rates aren't checked against measurements, and an error of 10 kJ/mol changes one 8-fold at 300 °C. The methods share their entropies, whose error can be tenfold too, and isn't in the spread.", "200 °C": {"log10_of_the_rate_per_s": {"ωB97M-V": -22.2, "PBE0-D3(BJ)": -19.3, "r²SCAN-D4": -17.5, "ωB97M(2)": -22.5, "CCSD(T)": -22.2}, "spread_across_methods_in_powers_of_ten": 5.0, "in_ωB97M-V": {"set_by": "the products' parting", "ΔH_kJ_per_mol": 388, "log10_of_the_prefactor_of_exp(−ΔH/RT)_per_s": 20.6}}, "300 °C": {"log10_of_the_rate_per_s": {"ωB97M-V": -14.7, "PBE0-D3(BJ)": -12.3, "r²SCAN-D4": -10.8, "ωB97M(2)": -14.9, "CCSD(T)": -14.7}, "spread_across_methods_in_powers_of_ten": 4.1, "in_ωB97M-V": {"set_by": "the products' parting", "ΔH_kJ_per_mol": 387, "log10_of_the_prefactor_of_exp(−ΔH/RT)_per_s": 20.6}}, "400 °C": {"log10_of_the_rate_per_s": {"ωB97M-V": -9.4, "PBE0-D3(BJ)": -7.4, "r²SCAN-D4": -6.1, "ωB97M(2)": -9.6, "CCSD(T)": -9.4}, "spread_across_methods_in_powers_of_ten": 3.5, "in_ωB97M-V": {"set_by": "the products' parting", "ΔH_kJ_per_mol": 387, "log10_of_the_prefactor_of_exp(−ΔH/RT)_per_s": 20.6}}}, "species": [{"species": "SiH2(NEt2)2", "name": "bis(diethylamino)silane (BDEAS)", "formula": "C8H22N2Si", "spin": "singlet", "starts_relaxed": {"by the learned potential": 52, "by DFT, until clearly higher": 2}, "in_PBE0-D3(BJ)": {"bonds_to_the_centre": [{"ligand": "H", "count": 2, "distances_Å": {"Si–H": 1.49}, "bond_order": 0.89, "relaxed_force_constant_N_per_m": 271, "ligand's_intrinsic_charge_e": -0.17}, {"ligand": "NEt2", "count": 2, "distances_Å": {"Si–N": 1.713}, "bond_order": 0.87, "relaxed_force_constant_N_per_m": 434, "ligand's_intrinsic_charge_e": -0.34}], "angles_degrees": {"H–Si–H": [111], "H–Si–N": [103, 113], "N–Si–N": [114]}, "centre's_charge_e": {"intrinsic": 1.03, "Bader": 2.95}, "dipole_moment_D": 1.05, "highest_filled_level_eV": -6.03, "orbital_gap_eV": 5.82, "zero_point_energy_kJ_per_mol": 778.3, "entropy_at_298_K_J_per_mol_K": 522, "strongest_harmonic_infrared_bands_[cm⁻¹,km/mol]": [[910, 231], [1062, 138], [1230, 157], [2179, 277], [3122, 179]], "atoms_Å": "Si 0.000 0.000 0.000; H 0.528 0.168 -1.383; H 0.442 1.119 0.882; C -3.096 -1.973 0.169; C -2.506 -0.857 -0.678; N -1.709 0.091 0.076; C -2.436 1.086 0.834; C -3.022 2.205 -0.013; H -2.301 -2.560 0.630; H -3.730 -1.576 0.965; H -3.709 -2.641 -0.441; H -1.877 -1.298 -1.458; H -3.308 -0.331 -1.210; H -3.237 0.604 1.408; H -1.754 1.517 1.572; H -3.709 1.821 -0.769; H -2.229 2.751 -0.527; H -3.578 2.910 0.610; C 0.701 -3.621 -0.845; C 1.429 -2.373 -0.369; N 0.629 -1.520 0.482; C 0.399 -1.985 1.835; C 1.604 -1.835 2.751; H -0.181 -3.351 -1.429; H 0.372 -4.241 -0.009; H 1.353 -4.233 -1.472; H 2.353 -2.665 0.146; H 1.744 -1.790 -1.237; H -0.444 -1.424 2.251; H 0.073 -3.033 1.825; H 2.460 -2.403 2.383; H 1.902 -0.787 2.821; H 1.374 -2.196 3.756"}}, {"species": "SiH2(NEt2)", "name": "(diethylamido)dihydridosilicon", "formula": "C4H12NSi", "spin": "doublet", "⟨S²⟩_in_ωB97M-V": 0.753, "starts_relaxed": {"by the learned potential": 32, "by DFT, until clearly higher": 3}, "in_PBE0-D3(BJ)": {"bonds_to_the_centre": [{"ligand": "H", "count": 2, "distances_Å": {"Si–H": 1.496}, "bond_order": 0.95, "relaxed_force_constant_N_per_m": 262, "ligand's_intrinsic_charge_e": -0.12}, {"ligand": "NEt2", "count": 1, "distances_Å": {"Si–N": 1.722}, "bond_order": 1.05, "relaxed_force_constant_N_per_m": 414, "ligand's_intrinsic_charge_e": -0.25}], "angles_degrees": {"H–Si–H": [111], "H–Si–N": [107]}, "centre's_charge_e": {"intrinsic": 0.49, "Bader": 2.04}, "centre's_intrinsic_spin_population": 0.74, "dipole_moment_D": 1.84, "highest_filled_level_eV": -5.01, "orbital_gap_eV": 3.31, "zero_point_energy_kJ_per_mol": 406.7, "entropy_at_298_K_J_per_mol_K": 390, "strongest_harmonic_infrared_bands_[cm⁻¹,km/mol]": [[1066, 69], [1229, 91], [2126, 103], [2162, 159], [3130, 105]], "atoms_Å": "Si 0.000 0.000 0.000; H 0.026 0.139 -1.489; H 0.424 1.276 0.655; C -2.698 -2.523 0.190; C -2.496 -1.120 -0.358; N -1.640 -0.273 0.449; C -2.101 0.044 1.787; C -3.358 0.898 1.801; H -1.739 -3.029 0.316; H -3.206 -2.513 1.156; H -3.311 -3.112 -0.495; H -2.055 -1.181 -1.356; H -3.469 -0.633 -0.490; H -2.271 -0.870 2.370; H -1.298 0.583 2.297; H -4.210 0.374 1.365; H -3.201 1.820 1.238; H -3.624 1.159 2.827"}}, {"species": "NEt2", "name": "diethylaminyl radical", "formula": "C4H10N", "smiles": "CC[N]CC", "spin": "doublet", "⟨S²⟩_in_ωB97M-V": 0.754}], "run_times": ["search over shapes, conformers and spins, with the learned potential OrbMol-v2, 3 runs (15 to 33 atoms): 29 to 227 s each on 4 vCPUs (AMD EPYC).", "PBE0-D3(BJ) relaxations and vibrations, in the DFT code (33 atoms): 89 s on 16 vCPUs (AMD EPYC).", "single points in four functionals, with PBE0's charges and bond orders, in the DFT code (33 atoms): 88 s on 16 vCPUs (AMD EPYC).", "PBE0-D3(BJ) relaxations and vibrations, in the DFT code (18 atoms): 68 s on 8 vCPUs (AMD EPYC).", "single points in four functionals, with PBE0's charges and bond orders, in the DFT code (18 atoms): 44 s on 8 vCPUs (AMD EPYC).", "PBE0-D3(BJ) relaxations and vibrations, in the DFT code (15 atoms): 48 s on 4 vCPUs (AMD EPYC).", "single points in four functionals, with PBE0's charges and bond orders, in the DFT code (15 atoms): 64 s on 4 vCPUs (AMD EPYC).", "CCSD(T) in a triple-zeta basis, and MP2 in a quadruple-zeta one, in the DFT code (33 atoms): 51 s on one H200.", "CCSD(T) in a triple-zeta basis, and MP2 in a quadruple-zeta one, in the DFT code, 2 runs (15 to 18 atoms): 129 to 385 s each on 16 vCPUs (AMD EPYC).", "PBE0-D3(BJ) single points of the two unrelaxed fragments, in the DFT code (18 atoms): 4 s on 8 vCPUs (AMD EPYC)."]}